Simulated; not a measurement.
{"formula": "Ni8GaAs2", "space_group": "Immm", "property": "electric field gradients and quadrupole couplings", "method": {"name": "r²SCAN", "program": "our DFT code", "known_error": "In our tests on 74 crystals, 83 quadrupole couplings of various elements lay typically 10% from the measured ones, and within 25% four times in five, though small ones can be far off."}, "notes": ["The gradients are for atoms at rest. Vzz is the tensor's principal value of largest size. A coupling is the size of eQVzz/h, for the isotope's tabulated quadrupole moment Q (Stone, IAEA, INDC(NDS)-0833, 2021). A site's number counts its element's sites in the structure's order."], "caution": "Some of these results are doubtful; see the notes after them.", "structure": {"cell": {"a": 3.615, "b": 6.503, "c": 10.886}, "sites": [["Ni", "4g", 0, 0.2884, 0], ["Ni", "4i", 0, 0, 0.1512], ["Ni", "8l", 0, 0.2331, 0.3343], ["Ga", "2b", 0, 0.5, 0.5], ["As", "4j", 0.5, 0, 0.3242]], "relaxed_in": "r²SCAN", "starting_structure": "a calculated one from the Alexandria database"}, "values": {"sites": {"Ni1": {"Vzz_1e21_V_per_m2": 0.89, "asymmetry": 0.53, "isotope": "61Ni", "quadrupole_coupling_size_MHz": 3.47, "highest_NQR_line_MHz": 1.81}, "Ni2": {"Vzz_1e21_V_per_m2": -3.03, "asymmetry": 0.32, "isotope": "61Ni", "quadrupole_coupling_size_MHz": 11.9, "highest_NQR_line_MHz": 6.05}, "Ni3": {"Vzz_1e21_V_per_m2": 2.42, "asymmetry": 0.94, "isotope": "61Ni", "quadrupole_coupling_size_MHz": 9.47, "highest_NQR_line_MHz": 5.38}, "Ga": {"Vzz_1e21_V_per_m2": -1.29, "asymmetry": 0.25, "isotope": "69Ga", "quadrupole_coupling_size_MHz": 5.34, "highest_NQR_line_MHz": 2.7}, "As": {"Vzz_1e21_V_per_m2": -1.8, "asymmetry": 0.62, "Vzz_axis": "along a", "isotope": "75As", "quadrupole_coupling_size_MHz": 13.6, "highest_NQR_line_MHz": 7.21}}}, "ground_state": {"method": "r²SCAN", "program": "our DFT code", "energy_above_hull_meV_per_atom": 36, "magnetic_order": "none"}, "notes_on_the_results": {"notes": ["By Löwdin's projections, As's p orbital along the axis of Vzz holds 1.30 electrons, and the two across it 1.28 each on average. These counts move charge from anions to cations, so they compare only between sites with like neighbours, and to about 0.03 electron. In our tests an imbalance of under 0.2 electron followed the gradient poorly.", "The gradient at Ni1, Ni2 and Ni3 is less sure than the known error says. In our repeats of gradients over 0.3 × 10²¹ V/m² that passed our other checks, our DFT code's and VASP's sizes differed by over a quarter at 17 of 48 sites of Ni and 12 of 44 of Ir, against 4% of all others.", "At Ni1, Ni2, Ni3 and Ga, a coarser mesh of k-points may change the gradient by up to a quarter, or by 0.04 × 10²¹ V/m² where it is small.", "Where the asymmetry is near 1, Vzz's sign and axis say little."]}, "run_times": {"this_property": ["Our DFT code, r²SCAN single point with electric field gradients (11 atoms, 1,500 k-points): 21 s on 16 vCPUs (AMD EPYC).", "Our DFT code, r²SCAN single point with electric field gradients (11 atoms, 768 k-points): 49 s on 4 vCPUs (AMD EPYC).", "Our DFT code, r²SCAN single point (11 atoms, 768 k-points): 61 s on 4 vCPUs (AMD EPYC).", "Together these used 13 vCPU-minutes."]}}